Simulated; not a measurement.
{"formula": "BAs", "crystal": "BAs", "space_group": "F-43m", "property": "how much a point defect lowers the lattice thermal conductivity", "of": {"defect": "La on B's site", "site": "4a (0, 0, 0)", "charge": 0, "unpaired_electrons": 0, "guest's_distance_from_that_site_in_r²SCAN_Å": 0.92, "masses_amu": {"La": 138.9, "B": 10.8}, "1e20_per_cm3_as_percent_of_the_atoms": 0.14}, "series": ["Defects on B's site in BAs, at a charge of 0, as scatterers of heat", "La on B's site in BAs, at each charge, as a scatterer of heat", "La on B's site in different crystals, at a charge of 0, as a scatterer of heat"], "method": {"programs": "VASP 6.6.1 for the forces, phono3py 4.13 for three-phonon scattering and the Boltzmann equation, FourPhonon 1.3 for four-phonon scattering, and our own scripts for the sum over the three lowest branches, isotope scattering (by Tamura's formula), relaxations, force constants and T-matrix", "steps": ["The defect's spin and starting structure were taken from a separate search of ours in VASP, among several structures. By that search's energies in r²SCAN, set against HSE06's band edges, this is its stable charge for Fermi levels from 0.43 to 1.83 eV above the valence-band top, in a gap of 1.83 eV.", "It was relaxed in r²SCAN in supercells of 64 and 216 sites, and from r²SCAN's structure in HSE06 and in PBEsol in 64, each at that method's own lattice constants. Since one k-point can distort a defect in the small supercell, r²SCAN relaxed it there with 4 symmetric ones, and the force that one alone then leaves was taken out of the other two methods' relaxations. Its distances and stretching constants are given for the large supercell in r²SCAN, and for the small one in the other two.", "In each of those, force constants were calculated for the guest and its first neighbours, and for any far-moved or spin-bearing atoms and their neighbours, by moves of ±0.02 Å, with symmetry used for equivalent atoms. HSE06 and PBEsol take the change from the small supercell to the large one from r²SCAN. Further out, to about 9 Å, the change in the force constants comes from the defect's strain and the pure crystal's third-order constants.", "Each phonon's rate of scattering is the T-matrix's, which holds to all orders for one defect in an endless crystal (after Mingo and others, 2010). It's averaged over the defect's orientations, multiplied by the concentration, and added to the phonon's other rates. A rate that is given for a frequency is a weighted mean over the phonons within about 12% of it, each scaled to it as the fourth power (or within about 20% and as the square, for the pure crystal's). So near a sharp resonance it can be far from the rate at that very frequency. Mass and bonds interfere, so their separate parts don't add up to the whole. A resonance here is a frequency at which one scattering channel's phase shift rises through an odd multiple of π/2, where that channel scatters as strongly as it can. It may be sharp or very broad, and is counted only if the shift goes on by at least 0.1π before it falls back. The shifts are found with the crystal's spectrum smoothed over about 0.2% of its highest frequency, so a resonance that needs a sharper feature of that spectrum, such as a flat band's edge, isn't counted. In 200 tests on coarser grids of frequencies and wavevectors, 96% gave the same result within 3%. In the others the lowest resonance moved by up to 60%, or was found on only one grid.", "The pure crystal was relaxed in each method, at 0 K and with no thermal expansion. HSE06's was relaxed in r²SCAN with the hybrid's change in the forces and stress added, as found in a supercell of 64 atoms.", "Its harmonic force constants come from moving each atom by ±0.02 Å, in r²SCAN in a supercell of 216 atoms. HSE06's and PBEsol's are those, plus the method's own difference from r²SCAN in 64 atoms. Each supercell has one k-point, away from Γ, and a cutoff of 420 eV. The dipoles' long-range part has VASP's Born charges in PBEsol, and the electronic permittivity in r²SCAN from our DFT code.", "Its third- and fourth-order constants were fitted to the forces in small, randomly shaken supercells, in r²SCAN and in PBEsol. HSE06 has no fit of its own. It takes r²SCAN's, with the third order multiplied by 1.04, the ratio of the two methods' cubic forces in one shaken supercell.", "The conductivity is the lattice's alone, with three-phonon, four-phonon and natural isotope scattering, and is a mean over directions unless one is named. Relaxation times were summed over a mesh of 29,791 wavevectors, except in the three lowest branches, which our own script summed over 6,000 distinct ones that crowd towards Γ. There the three- and four-phonon rates are interpolated, with the three-phonon ones near Γ calculated on meshes two and four times as fine. For longer waves than were calculated, both are taken to fall as the square of the frequency. What the full solution of the Boltzmann equation adds to the relaxation times' result was taken from a mesh of 9,261 wavevectors, and the tunnelling between branches was added."], "known_error": "This method missed our pass mark against measurements at 300 K. For 11 impurities that give few free carriers, r²SCAN's added thermal resistivity is typically off by a factor of 1.6, either way, where the mark was 1.5. The worst three are off by 2.5 to 3, and the conductivity itself typically by 22%. Of 21 pairs of their samples that differ clearly, 15 are in the right order. A twelfth impurity gave no result. The change in the force constants is cut off beyond the nearest atoms, in every method alike. Against r²SCAN's own forces for a frozen sound wave, on ten dopants, that put the bonds' part of the scattering off by about 10% in the middle of the acoustic band, and by a typical factor of 1.5 (2.7 at worst) at the lowest frequencies tested, either way. Against published calculations of 12 defects, r²SCAN's added resistivity is within 40% for nine. For three shallow dopants it's about two to four times smaller than theirs, which we haven't explained."}, "results": {"r²SCAN": {"mean_conductivity_at_300_K_W_per_m_K": {"pure": 1450, "1e17 per cm³": 1390, "1e18 per cm³": 1040, "1e19 per cm³": 349, "1e20 per cm³": 70.2, "1e21 per cm³": 15.7}, "defects_per_cm3_that_lower_it_by": {"a tenth": 2.7e+17, "half": 2.8e+18}, "with_1e20_defects_per_cm3": {"fall_at_300_K_percent": 95, "added_thermal_resistivity_at_300_K_m_K_per_kW": 14, "conductivity_at_300_K_with_part_of_the_scattering_W_per_m_K": {"the change of mass alone": 126, "the change of the bonds alone": 84.8}, "other_conductivities_W_per_m_K": {"at 200 K": {"pure": 2620, "with_defects": 84.0}, "at 400 K": {"pure": 882, "with_defects": 63.0}, "at 600 K": {"pure": 435, "with_defects": 54.3}, "with boundaries that limit free paths to 20 nm, at 300 K": {"pure": 24.7, "with_defects": 15.1}, "with boundaries that limit free paths to 100 nm, at 300 K": {"pure": 111, "with_defects": 30.9}, "with boundaries that limit free paths to 1000 nm, at 300 K": {"pure": 617, "with_defects": 45.8}}, "below_which_half_of_the_heat_is_carried_by_relaxation_times_at_300_K": {"frequency_THz": {"pure": 5.7}, "free_path_nm": {"pure": 870}}, "mean_scattering_rates_of_phonons_at_300_K_per_ns": {"1.5 THz": {"by_the_defects": 14, "by_their_mass_alone": 0.89, "by_their_bonds_alone": 280, "in_the_pure_crystal": 3.8}, "2 THz": {"by_the_defects": 9.7, "by_their_mass_alone": 3.9, "by_their_bonds_alone": 10, "in_the_pure_crystal": 7.9}, "3 THz": {"by_the_defects": 110, "by_their_mass_alone": 71, "by_their_bonds_alone": 27, "in_the_pure_crystal": 8.1}, "4 THz": {"by_the_defects": 140, "by_their_mass_alone": 130, "by_their_bonds_alone": 120, "in_the_pure_crystal": 4.7}, "6 THz": {"by_the_defects": 99, "by_their_mass_alone": 38, "by_their_bonds_alone": 91, "in_the_pure_crystal": 3.8}, "8 THz": {"by_the_defects": 100, "by_their_mass_alone": 60, "by_their_bonds_alone": 91, "in_the_pure_crystal": 9.2}}}, "lowest_resonance": {"frequency_THz": 1.1}, "the_guest's_neighbours": [{"to": "3 As", "distance_Å": 2.61, "stretching_constant_eV_per_Å2": 13.4}, {"to": "3 B", "distance_Å": 2.8, "stretching_constant_eV_per_Å2": 2.7}, {"to": "1 As", "distance_Å": 2.96, "stretching_constant_eV_per_Å2": 5.6}], "B's_neighbours_in_the_pure_crystal": [{"to": "4 As", "distance_Å": 2.07, "stretching_constant_eV_per_Å2": 8.2}], "principal_stiffnesses_against_moving_that_atom_alone_eV_per_Å2": {"La": [10.2, 23.2, 23.3], "B in the pure crystal": [16.8, 16.8, 16.8]}}, "HSE06": {"no_result": "In r²SCAN the defect relaxed to different structures in the two supercells, with an atom 0.29 Å apart, so the small supercell's force constants in HSE06 can't be corrected for its size."}, "PBEsol": {"no_result": "In r²SCAN the defect relaxed to different structures in the two supercells, with an atom 0.29 Å apart, so the small supercell's force constants in PBEsol can't be corrected for its size."}}, "agreement": "Fewer than two methods gave a result, so there's nothing to compare.", "structure": {"host": {"cell_in_Å": {"r²SCAN": {"a": 4.787}, "HSE06": {"a": 4.768}, "PBEsol": {"a": 4.778}}, "sites_in_r²SCAN": [["B", "4a", 0.0, 0.0, 0.0], ["As", "4c", 0.25, 0.25, 0.25]], "starting_structure": "a measured one from the Crystallography Open Database"}, "the_guest's_place_in_r²SCAN_as_fractions_of_the_cell": [0.89, 0.112, 0.11], "nearby_atoms_in_r²SCAN_in_Å_from_the_guest_with_x_along_a_and_y_in_the_plane_of_a_and_b": [["La", 0.0, 0.0, 0.0], ["As", 2.2, 0.98, 0.99], ["As", -0.98, 0.98, -2.2], ["As", -0.98, -2.21, 0.98], ["B", -1.94, 1.93, -0.6], ["B", 0.6, 1.93, 1.94], ["B", -1.94, -0.62, 1.94], ["As", 1.7, -1.72, -1.7], ["As", -0.65, 3.07, 0.65], ["As", -3.08, 0.63, 0.65], ["As", -0.65, 0.63, 3.08], ["B", 3.05, 1.96, -0.55], ["B", -1.97, -0.56, -3.05], ["B", 0.55, 1.97, -3.05], ["B", 3.05, -0.56, 1.97], ["B", -1.97, -3.06, -0.55], ["B", 0.55, -3.06, 1.98]]}, "notes": {"on all the methods": ["These values are for this defect alone, spread at random, with no clusters or precipitates. The higher concentrations may be far more than the crystal can dissolve.", "In r²SCAN the guest has moved 0.9 Å off the site of the B that it replaces, so it isn't a plain substitution.", "Spin–orbit coupling is left out.", "In r²SCAN, the added resistivity at 1e20 per cm³ changes by 8% without the finest mesh of wavevectors, by relaxation times.", "In the small supercell, one k-point leaves a force of up to 0.47 eV/Å in r²SCAN on the structure that was relaxed with several. So the defect feels its periodic images strongly there, and the other methods' differences from r²SCAN are less sure.", "In the small supercell, r²SCAN's relaxation had first stopped on a saddle point, as its force constants showed. Pushed off that and relaxed again, it ended 0.007 eV lower, and that is the structure used.", "The pure crystal's own force constants and scattering rates were calculated once beforehand, in 80 core-hours, which the runs below leave out."], "on r²SCAN": ["An atom beside the defect is held so loosely that it would move by 0.16 Å (root mean square) along its softest direction at 300 K, against 0.06 Å in the pure crystal. Harmonic force constants describe that poorly, so these values are rough.", "So only the large supercell's force constants are used."]}, "run_times": ["r²SCAN relaxation in VASP, 4 runs (64 to 216 atoms): 417 to 1,461 s each on 32 vCPUs (AMD EPYC, Intel Xeon).", "r²SCAN relaxation in VASP, 2 runs (64 atoms): 49 to 57 s each on 16 vCPUs (AMD EPYC).", "r²SCAN force constants in VASP, 3 runs (64 atoms): 830 to 1,947 s each on 16 vCPUs (AMD EPYC).", "the change in the force constants, and the supercell's stability, 6 runs: 2 s each on 4 vCPUs (AMD EPYC, Intel Xeon).", "r²SCAN force constants in VASP, 5 runs (216 atoms): 777 to 1,083 s each on 32 vCPUs (AMD EPYC, Intel Xeon).", "the T-matrix, and the Boltzmann equation in phono3py: 379 s on 16 vCPUs (Intel Xeon).", "the scattering's phase shifts, for any resonances: 89 s on 16 vCPUs (AMD EPYC).", "HSE06 relaxation in VASP (64 atoms): 408 s on 16 vCPUs (AMD EPYC).", "HSE06 force constants in VASP, 2 runs (64 atoms): 998 to 3,217 s each on 16 vCPUs (AMD EPYC, Intel Xeon).", "PBEsol relaxation in VASP (64 atoms): 130 s on 16 vCPUs (AMD EPYC).", "PBEsol force constants in VASP (64 atoms): 710 s on 16 vCPUs (AMD EPYC)."]}